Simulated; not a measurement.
{"step": "CH2OH* → CH2* + OH*", "face": "θ-CuAl₂(101)", "about": "Part of a network of reactions for the thermal atomic layer deposition of CuAl2 on itself. The slab was cut from the crystal at rev-vdW-DF2's lattice (a = 6.044, c = 4.870 Å), and is 6.3 Å thick, with its lowest 42% of atoms held and Al and Cu outermost. In rev-vdW-DF2 its surface energy is 20% above that of the lowest face that was tried, (001), at chemical potentials midway between those of the film's equilibria with its two neighbouring solids. In rev-vdW-DF2's tests of this slab with Cl, CO and an adatom, a finer k-mesh than the energies' moved an energy of adsorption by up to 0.03 eV (2.5%), a wider cell (where the site was the same) by 0.01 eV (1.1%), and more held layers by 0.11 eV (10.4%), where the percentages are of those energies' mean size. By rev-vdW-DF2's static energies this ending would take up more Al even at the film's Al-poor limit, so a lone fragment here binds to a face that would probably be partly covered. The film is taken to be this form of the crystal, though it may grow in another, or be amorphous.", "method": "Plane-wave PAW DFT in our DFT code. rev-vdW-DF2 made the structures and vibrations, from starts that learned potentials proposed, and r²SCAN+rVV10, optB88-vdW and RPBE are single points on those structures. optB88-vdW is close kin to rev-vdW-DF2, so their agreement shows little, and RPBE has no dispersion, so it binds large fragments too weakly. A star marks what is adsorbed. Each fragment is alone in its cell on a clean face, where a film that grows is crowded and rough. Energies are electronic, with no zero-point energy unless they say so. The slab is Al48Cu24, with its lowest 30 atoms held, in a cell of 1.41 nm² by 22.5 Å, with a dipole correction. Its k-mesh is 2×2 shifted for structures and 3×3 shifted for energies, which are extrapolated from a Gaussian smearing of 0.2 eV. Each energy had a search for lower electronic states. rev-vdW-DF2's also tested for a magnet, and the other methods have spin only where it found one. Wavenumbers are with the slab held still, so by the reduced mass the stretch of a bond to one of its atoms is too low, by up to about half where that atom is much the lighter. Reactants and products are each at their lowest found, and apart, from runs that aren't among those timed here. Atoms count as bonded within 1.22 times the sum of their covalent radii plus 0.1 Å, and hollows of different stacking aren't told apart.", "search": "The learned potential PET-MAD began 18 scans and 40 guesses with the bonds half made, and refined the lowest, which it also tried at 24 other places. Another learned potential climbed from 32 copies of the lowest tops. DFT tried 4 of the lowest paths, and a lower one may exist. Moves between sites and conformers are taken to be faster than the step. One calculator jumped between all these structures, which is the likely cause of any warning on its trajectory's energy.", "known_errors": ["Against 15 barriers of small molecules on Ru, Rh, Ir and NiAl, derived from measurements (three are those of functionals that match molecular beams, one of them RPBE), the mean absolute error was 0.41 eV (46% of the mean size) in rev-vdW-DF2, 0.50 (55%) in r²SCAN+rVV10, 0.35 (39%) in optB88-vdW and 0.16 (18%) in RPBE. On average rev-vdW-DF2 put the 7 from the gas 0.56 eV (77%) too low, the 5 splittings on the surface 0.29 eV (31%) too low and the 3 recombinations 0.28 eV (22%) too high. In rev-vdW-DF2, 29 differences between them of over 0.2 eV (0.87 on average) were 58% off, and 86% had the right sign. So rev-vdW-DF2 missed our pass mark (0.2 eV and 25%, with differences under 50% off and 85% right in sign). RPBE met it. Trends between faces are barely tested. No measured case had a halogen, a precursor or a large ligand, or was on Mo or a silicide.", "A random 162 steps were searched again on PET-MAD alone, about three times as hard and from another seed. In rev-vdW-DF2 its top was over 0.1 eV lower (about 14% of a typical barrier) in 24, and that much higher in 11. Only 10 of the lower ones were converged saddles that lead to the products, and those were at most 0.5 eV lower.", "As a test of the program alone, VASP made r²SCAN+rVV10 single points on the same structures for 1099 steps of smaller fragments without spin. Its barriers differed from our DFT code's by a mean 0.004 eV (0.6% of their mean size), and by at most 0.03."], "outcome": "The top is a saddle that was converged on DFT's forces, with a negative curvature along its mode. DFT relaxations from its two sides gave the structures before and after it. Those could stop at 0.05 eV/Å, so either may be a shelf and no true minimum.", "top_above_the_reactants_eV": {"rev-vdW-DF2": 0.65, "r²SCAN+rVV10": 0.61, "optB88-vdW": 0.65, "RPBE": 0.59, "range": "0.06 eV, 10% of their mean size (0.04 eV without RPBE)"}, "reaction_energy_eV": {"rev-vdW-DF2": -1.11, "r²SCAN+rVV10": -1.31, "optB88-vdW": -1.14, "RPBE": -1.12, "range": "0.20 eV, 17% of their mean size (0.20 eV without RPBE)", "signs": "agree"}, "rates": {"about": "By transition-state theory, at kT/h over the highest in free energy of the top and the two sides, with no tunnelling, diffusion or count of equivalent paths. Where two fragments meet, a constant is per site, and is to be multiplied by both coverages. The adsorbate's atoms vibrate harmonically on a rigid slab, with imaginary modes and those under 50 cm⁻¹ raised to that, which understates the entropy of what is loosely bound.", "°C": [200, 300, 400], "forward": {"rev-vdW-DF2_zero_point_change_to_the_top_eV": -0.11, "rev-vdW-DF2_prefactor_over_the_top_at_300_°C_per_s": "2.9e+13", "log10_rate_constant_per_s": {"rev-vdW-DF2": [7.6, 8.7, 9.5], "r²SCAN+rVV10": [8.0, 9.1, 9.8], "optB88-vdW": [7.6, 8.7, 9.5], "RPBE": [8.2, 9.2, 9.9], "range": [0.6, 0.5, 0.4], "range_without_RPBE": [0.4, 0.4, 0.3]}}, "backward": {"rev-vdW-DF2_zero_point_change_to_the_top_eV": -0.01, "rev-vdW-DF2_prefactor_over_the_top_at_300_°C_per_s": "3.1e+13", "log10_rate_constant_per_s": {"rev-vdW-DF2": [-5.3, -2.0, 0.3], "r²SCAN+rVV10": [-6.9, -3.3, -0.8], "optB88-vdW": [-5.5, -2.1, 0.2], "RPBE": [-4.7, -1.5, 0.8], "range": [2.2, 1.8, 1.6], "range_without_RPBE": [1.6, 1.3, 1.1]}}}, "in_rev-vdW-DF2": {"apart": {"CH2OH*": "C to 1 Al; O to 1 Al", "CH2*": "C to 2 Al and 1 Cu", "OH*": "O to 1 Al and 1 Cu"}, "along_the_path": {"before": {"eV_against_the_top_on_the_structures_mesh": -0.5, "parting_C1–O4_Å": 1.52, "bonded": "C to 1 Cu; O to 1 Al"}, "top": {"eV_against_the_top_on_the_structures_mesh": 0.0, "parting_C1–O4_Å": 2.15, "bonded": "C to 1 Cu; O to 1 Al"}, "after": {"eV_against_the_top_on_the_structures_mesh": -1.59, "parting_C1–O4_Å": 3.01, "bonded": "C to 2 Al and 1 Cu; O to 1 Al"}}, "at_the_top": {"bonds_to_the_slab_Å": {"C1–Cu(s)": [1.89], "O4–Al(s)": [1.77]}, "own_bonds_Å": {"C1–H2": 1.1, "C1–H3": 1.1, "O4–H5": 0.97}, "bader_charge_e": -0.89, "bader_charges_e": {"C1": -0.23, "H2": 0.05, "H3": 0.04, "O4": -1.3, "H5": 0.55}, "work_function_eV": {"clean": 4.6, "with_it": 4.32}, "d_band_centre_of_the_bonded_atoms_when_clean_eV": -3.3, "largest_move_of_a_slab_atom_Å": 0.17, "wavenumbers_cm-1": "275i 67 77 129 325 509 551 566 677 702 919 1334 2979 3078 3655", "structure_Å": "C1 0.00 0.00 1.54; H2 0.87 0.36 2.10; H3 -0.71 -0.51 2.20; O4 -0.83 1.98 1.72; H5 -1.37 2.32 2.45; Cu(s) -0.01 -0.27 -0.33; Al(s) -1.39 1.96 0.04"}}, "run_times": ["a search for a fragment's poses with the learned potential PET-MAD (77 atoms): 197 s on 16 vCPUs (AMD EPYC).", "a search for a step's saddles with the learned potential PET-MAD (77 atoms): 629 s on 16 vCPUs (AMD EPYC).", "rev-vdW-DF2 search for a saddle and its ends in our DFT code, with the learned potential PET-MAD choosing the steps, 2 runs (77 atoms): 413 to 660 s each on 16 vCPUs (AMD EPYC).", "rev-vdW-DF2 relaxation of a slab in our DFT code (72 atoms): 53 s on 16 vCPUs (Intel Xeon).", "rev-vdW-DF2 single point on a slab in our DFT code, with a search for lower electronic states, 3 runs (72 to 77 atoms): 18 to 276 s each on 16 vCPUs (AMD EPYC, Intel Xeon).", "r²SCAN+rVV10 single point on a slab in our DFT code, with a search for lower electronic states, 2 runs (72 to 77 atoms): 152 to 194 s each on 16 vCPUs (AMD EPYC, Intel Xeon).", "optB88-vdW single point on a slab in our DFT code, with a search for lower electronic states, 2 runs (72 to 77 atoms): 28 to 46 s each on 16 vCPUs (AMD EPYC).", "RPBE single point on a slab in our DFT code, with a search for lower electronic states, 2 runs (72 to 77 atoms): 21 to 122 s each on 16 vCPUs (AMD EPYC, Intel Xeon).", "searches for saddles and their ends with a learned potential, and not DFT (77 atoms): 25 s on one shared H100.", "rev-vdW-DF2 force constants of an adsorbate by finite differences in our DFT code (77 atoms): 883 s on 16 vCPUs (Intel Xeon)."]}